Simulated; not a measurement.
{"formula": "ThNi", "space_group": "Pnma", "property": "a calculation that gave no result", "of": {"calculation": "magnetocrystalline anisotropy", "settings": {"functional": "r2SCAN", "self-consistent": false}}, "method": {"name": "magnetocrystalline anisotropy, for the crystal as relaxed in r²SCAN", "program": "dft"}, "caution": "The crystal's structure or ground state is in some doubt; see the notes after the results.", "structure": {"cell": {"a": 14.01, "b": 4.272, "c": 5.728}, "sites": [["Th", "4c", 0.0338, 0.25, 0.2474], ["Th", "4c", 0.2838, 0.25, 0.0503], ["Ni", "4c", 0.1044, 0.25, 0.7666], ["Ni", "4c", 0.3554, 0.25, 0.5412]], "relaxed_in": "r²SCAN", "starting_structure": "a measured one from the Crystallography Open Database"}, "ground_state": {"method": "r²SCAN", "program": "dft", "energy_above_hull_meV_per_atom": 0, "magnetic_order": "ferromagnetic", "kind_of_order_is_decided_in_this_method": false}, "notes_on_the_results": {"notes": ["The anisotropy is not settled, since the spins' response to spin–orbit coupling could not be solved.", "The remaining notes are on the crystal's structure and ground state.", "The magnetic order is undecided, since the lowest states are too close to rank with confidence. DFT often gives a metal weak moments that the real one lacks, so this one's may not be real."]}, "run_times": {"this_calculation": ["r²SCAN single point with force-theorem magnetic anisotropy, stopped by an error (16 atoms, 120 k-points, spin-polarised): 96 s on 16 vCPUs (AMD EPYC)."]}}